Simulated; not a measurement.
{"formula": "Pd2PtAu9", "space_group": "P4/mmm", "property": "orbital make-up of the electronic states", "method": {"name": "r²SCAN, with Löwdin's projections of the states", "program": "our DFT code", "known_error": "In our tests on 61 crystals, our DFT code and VASP agreed within 0.05 eV on a centre and 1 point on a share nine times in ten, but another choice of orbitals often changes a share by 10 to 60% of itself, and typically moves a centre by 0.1 eV, or by 0.3 for an early metal's d and 0.7 for a metal's p."}, "notes": ["Our DFT code projects the states on free atoms' orbitals, made orthogonal by Löwdin's method, and our own script averages over energy, so counts and shares are approximate.", "A shell's centre is the mean energy of the middle 80% of its filled states, over all its element's atoms, and its marks are the means around their 10% and 90% points. Its count includes its share of the bonds, so a formally empty shell has one too.", "Energies are from the Fermi level, and states are counted down to −12 eV. A shell may have gaps between its marks, so its centre is a mean and needn't be a level. Weight in a distant band can pull a mark far out, and the centre too.", "Densities of states are of both spins, and are converged to about 5%, except beside narrow peaks and in dips. Those at the Fermi level are averaged over about 0.1 eV, so beside a steep edge they take in its tail.", "These states are calculated without spin–orbit coupling, which would split Au 5d and Pt 5d."], "caution": "Some of these results are doubtful; see the notes after them.", "structure": {"cell": {"a": 4.069, "c": 12.221}, "sites": [["Pd", "2g", 0, 0, 0.3333], ["Pt", "1a", 0, 0, 0], ["Au", "1c", 0.5, 0.5, 0], ["Au", "2e", 0, 0.5, 0.5], ["Au", "2h", 0.5, 0.5, 0.3339], ["Au", "4i", 0, 0.5, 0.1673]], "relaxed_in": "r²SCAN", "starting_structure": "a calculated one from the Alexandria database"}, "values": {"filled_shells": {"Pd 4d": {"electrons_per_atom": 9.5, "centre_eV": -2.01, "lower_mark_eV": -4.8, "upper_mark_eV": -0.8}, "Pt 5d": {"electrons_per_atom": 9.3, "centre_eV": -2.22, "lower_mark_eV": -5.4, "upper_mark_eV": -0.7}, "Au 5d": {"electrons_per_atom": 9.7, "centre_eV": -4.09, "lower_mark_eV": -6.0, "upper_mark_eV": -1.7}}, "states_at_the_fermi_level_per_eV_per_atom": 0.33, "mean_states_per_eV_per_atom_in_ranges_from_the_fermi_level": {"−1.5 to 0 eV": 1.17, "−0.3 to 0 eV": 0.37, "0 to 0.3 eV": 0.35, "0 to 1.5 eV": 0.25}, "shares_at_the_fermi_level_percent": {"Au 5d": 31, "Pd 4d": 11, "Pt 5d": 8, "the rest": 50}, "states_at_the_fermi_level_per_eV_per_atom_of_its_element": {"Pd 4d": 0.22, "Pt 5d": 0.3, "Au 5d": 0.14}}, "ground_state": {"method": "r²SCAN", "program": "our DFT code", "energy_above_hull_meV_per_atom": 16, "magnetic_order": "none"}, "notes_on_the_results": {"notes": ["Within 1.5 eV of the Fermi level the density of states, per eV and atom and averaged over about 0.1 eV, is highest (2.51) at the lower end of that range. Within 1.5 eV of the Fermi level it is lowest (0.17) at +0.80 eV.", "The rest of the states lies in shells that aren't named, such as most elements' outer s, or in no orbital, as between the atoms. At the Fermi level it is so large that the named shells are a poor description. Most metals' empty p shells aren't projected on, so their neighbours' counts and shares take in part of that weight."]}, "run_times": {"this_property": ["Our DFT code, r²SCAN single point with density of states (12 atoms, 243 k-points, 1,536-point k-mesh for the density of states): 15 s on 16 vCPUs (AMD EPYC)."]}}